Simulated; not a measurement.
{"formula": "Cr4Al13Ge4", "space_group": "F-43m", "property": "magnetic moments under pressure", "method": {"name": "r²SCAN, from cells of slightly less and more volume with the shape and atoms relaxed, at 0 K", "program": "dft", "known_error": "In our tests of r²SCAN on three strongly magnetic metals, the net moment's fall with pressure was within 12% of the measured one in two of them, but three times too small in YFe₂, and in 29 crystals whose d ln m/d ln V was 1 or more, another meta-GGA found no magnetic order in half, and typically differed by a factor of two in the rest."}, "notes": ["The remaining notes are on the crystal's structure and ground state.", "r²SCAN puts the magnetic metals Cr, Fe and Co too low in energy beside many of their compounds, so one that has been made can seem unstable, most of all where that element is among its competing phases.", "r²SCAN can give a metal moments that are too large, or that the real one lacks, and can choose the wrong order."], "caution": "Some of these results are doubtful; see the notes after them.", "values": {"log_moment_slope_with_log_volume": 2.27, "hydrostatic_bulk_modulus_GPa": 112}, "structure": {"cell": {"a": 10.975}, "sites": [["Cr", "16e", 0.3433, 0.3433, 0.3433], ["Al", "4a", 0, 0, 0], ["Al", "24f", 0.3139, 0, 0], ["Al", "24g", 0.5606, 0.25, 0.25], ["Ge", "16e", 0.1255, 0.1255, 0.1255]], "relaxed_in": "r²SCAN", "starting_structure": "a guess, made by putting other elements into another crystal's structure, and relaxing or resizing it with learned potentials"}, "ground_state": {"method": "r²SCAN", "program": "dft", "energy_above_hull_meV_per_atom": 103, "magnetic_order": "ferromagnetic"}, "notes_on_the_results": {"notes": ["With 2% less and more volume (steps of 0.02 in ln V), and the shape and atoms relaxed, in the same magnetic order, the pressure changes by +2.35 and −2.15 GPa, which is a bulk modulus of 112 GPa.", "The integral of the spin density's size, which is 0.19 μB per atom, changes by −4.31% when squeezed and by +4.77% when stretched, so d ln m/d ln V is 2.27. The net moment changes by −0.047 and +0.051 μB per formula unit.", "Its elastic constants give a hydrostatic bulk modulus of 105 GPa instead, so the modulus and any slopes are rough."]}, "run_times": {"this_property": ["r²SCAN relaxation in a fixed cell, 3 runs (21 atoms, 7×7×7 k-mesh, spin-polarised): from 33 s (3 steps) to 52 s (4 steps) on 16 vCPUs (Intel Xeon), summing to 2.1 min."]}}